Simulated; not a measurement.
{"material": "amorphous SiO₂/largely crystalline HfO₂ with an oxide layer of 75% Pm and 25% Eu", "family": "dipole layers between amorphous silica and largely crystalline hafnia", "design": {"dopant": "Eu", "codopant": "Pm", "share": 75}, "added_cations_1e14_per_cm2": {"Eu": 1.81, "Pm": 5.44}, "method": "Learned potentials made this structure. NEP89 quenched the two films, and PET-MAD relaxed them, and then, with every mass set to 25 u, melted the middle of the stack at 5000 K, held it at 3200 K for 4.5 ps, cooled it to 1400 K in 9 ps and then to 100 K, and relaxed it. r²SCAN in VASP at 420 eV (PAW, Γ point, dipole correction) then relaxed it for up to 12 steps, towards 0.12 eV/Å. Atoms tagged 0 stayed where the potentials put them, and those tagged 2 moved as one body. A threshold shift is the vacuum step of a blank, which is the same stack with a layer of HfO₂, less this stack's. The learned potential is poor for open 4f shells, so it melted Y in place of Eu, and only the DFT relaxation tells the two apart. There Eu is trivalent, with its 4f electrons held in the core, so their levels are left out of the gap. The learned potential is poor for open 4f shells, so it melted La in place of Pm, and only the DFT relaxation tells the two apart. There Pm is trivalent, with its 4f electrons held in the core, so their levels are left out of the gap. Our DFT code has no PAW file of Eu, Gd or Yb with 4f in the core, so VASP calculated these cells. The undoped ones are our DFT code's.", "check_against_measurements": "This method missed its check: for six elements, differences between mean shifts were 0.32 V off, where 0.25 was allowed and predicting no change gives 0.44. That supports a large change's direction, and not its size. The other quantities are unchecked. No measured shift was compared for Eu. No measured shift was compared for Pm.", "limits": "There is no silicon channel, gate metal or fixed charge, and the layer was put at the interface by hand. The potentials have no explicit long-range electrostatics. PET-MAD's energies favour large dipoles more than r²SCAN's do, so it probably exaggerates differences between layers. The slab's free faces can set its gap. The melt's height is fixed by an assumed volume for each oxide, which the added thickness mostly repeats.", "note": "This is one small glass. Its step scatters from glass to glass by 0.6 to 1.2 V, depending on the layer, so only the mean of many is a prediction. A state's shares are of its weight inside VASP's PAW spheres, and another division would give other shares.", "caution": "Some of these results are doubtful; see the notes after them.", "zero_of_the_shifts": "The blank only adds HfO₂ to HfO₂, which should shift nothing, yet its vacuum step lies 0.26 ± 0.05 V from that of the stack with no layer, for an unknown cause. So the zero of these shifts is unsure by about that much, and those from the blank were mostly more negative than the measured ones.", "threshold_shift_of_all_cells_V": {"mean": -0.5, "standard_error": 0.063, "cells": 128, "mean_from_the_stack_with_no_layer": -0.236}, "r2SCAN": {"vacuum_step_hafnia_less_silica_eV": -1.347, "slab_gap_eV": 3.665, "highest_filled_state_shares": {"O": 0.88, "Si": 0.0, "Hf": 0.02, "Pm": 0.09, "Eu": 0.01}, "lowest_empty_state_shares": {"O": 0.18, "Si": 0.0, "Hf": 0.81, "Pm": 0.01, "Eu": 0.0}, "threshold_shift_V": 0.551, "largest_force_left_eV_per_angstrom": 0.093, "dopants": {"Eu": {"effective_coordination_number": 5.4, "oxygen_bond_angstrom": 2.342, "share_of_its_oxygens_on_Si": 0.73, "share_of_its_oxygens_on_Hf": 0.55}, "Pm": {"effective_coordination_number": 6.04, "oxygen_bond_angstrom": 2.422, "share_of_its_oxygens_on_Si": 0.48, "share_of_its_oxygens_on_Hf": 0.65}}, "Si_O_Si_bridges": 40, "oxygens_on_one_Si": 16, "O_O_bonds": 0}, "structure_from_the_learned_potentials": {"cell_angstrom": [10.5, 10.5, 29.0], "elements": "O Si O O Si O O O Si O O O Si Si O O Si O O Si Si Si O O O O O O O Si Si O O Si O Si Si O Si O O O O O O O Si O O Si O Si O Si O Si O O O Si O O O Si O O Si Si O O O O O O Hf O O Hf O Hf O Hf O O Hf O O O O O O Hf O O Hf Hf O O Hf O Hf O O O O O O Hf Hf Hf O Hf O Hf Hf O Hf O O O O Hf O O O Hf Hf O O Hf O O O Hf O O Hf O O O Hf O O O Pm Pm O O O O O O O Pm O O Eu O Pm O Pm Eu O Pm", "tags": "11101001111001111000000001101101110011010000100011111010011010010000101122212222121121212211212111112211211111222112112211221221122212111222122111111111111111111111", "positions_angstrom": [[9.689, 6.774, 11.279], [9.167, 6.92, 15.498], [6.036, 6.214, 8.992], [5.727, 4.44, 7.231], [4.444, 6.777, 11.715], [9.86, 3.636, 5.832], [4.069, 10.345, 7.57], [9.846, 9.194, 10.241], [1.28, 9.912, 13.105], [5.619, 0.812, 9.286], [7.344, 9.181, 10.517], [3.89, 1.062, 5.228], [5.192, 7.603, 6.016], [6.328, 0.023, 10.586], [1.309, 4.877, 10.142], [3.237, 5.758, 8.822], [1.696, 6.12, 9.139], [2.062, 2.992, 5.58], [9.553, 6.292, 5.99], [6.739, 4.906, 8.389], [4.602, 10.347, 6.025], [10.162, 10.208, 6.457], [0.714, 2.523, 7.768], [4.682, 3.587, 5.143], [3.867, 2.398, 7.486], [0.09, 7.194, 14.664], [2.334, 7.492, 16.251], [0.279, 1.008, 5.66], [8.917, 2.26, 9.144], [8.528, 8.803, 9.362], [3.622, 2.554, 5.866], [1.436, 7.483, 9.991], [2.037, 0.555, 12.173], [5.486, 1.74, 14.829], [6.201, 0.14, 6.192], [4.479, 6.776, 8.859], [0.177, 7.959, 10.923], [0.622, 1.503, 10.202], [4.22, 1.172, 8.512], [3.157, 1.324, 9.753], [7.399, 4.626, 5.255], [4.439, 8.884, 5.318], [8.222, 4.952, 7.702], [5.248, 6.187, 5.221], [3.529, 7.667, 12.752], [1.017, 6.368, 7.697], [5.783, 4.693, 5.639], [9.318, 7.638, 8.325], [1.507, 5.496, 12.707], [2.239, 4.698, 11.495], [0.85, 8.612, 12.262], [2.072, 1.609, 10.899], [6.508, 0.682, 14.122], [8.778, 4.847, 6.156], [5.821, 6.523, 12.469], [7.301, 9.563, 6.695], [8.658, 9.953, 5.916], [0.123, 0.138, 13.982], [2.346, 3.046, 11.684], [10.303, 7.266, 7.081], [7.331, 1.311, 11.009], [10.142, 0.188, 8.011], [4.367, 7.405, 7.386], [7.848, 2.734, 10.291], [7.586, 9.566, 8.298], [0.325, 8.695, 6.427], [10.347, 1.604, 8.779], [0.586, 2.57, 6.152], [6.808, 3.729, 9.529], [6.732, 8.081, 6.293], [5.268, 10.163, 11.716], [4.4, 7.576, 10.266], [8.799, 9.443, 21.842], [5.299, 6.721, 22.041], [1.8, 8.195, 23.427], [5.587, 7.079, 18.779], [3.541, 1.799, 23.851], [0.046, 0.358, 22.321], [5.292, 4.191, 21.845], [0.046, 5.607, 22.328], [10.42, 2.895, 13.333], [5.301, 8.194, 23.432], [3.43, 5.161, 20.191], [8.892, 8.284, 16.317], [7.047, 0.357, 22.328], [3.198, 7.96, 19.273], [7.045, 1.796, 23.856], [5.688, 3.287, 18.568], [0.049, 9.49, 23.794], [1.797, 6.72, 22.039], [0.913, 4.505, 15.221], [2.148, 7.028, 14.158], [1.796, 1.471, 22.035], [8.458, 3.199, 15.417], [8.793, 2.943, 23.432], [1.547, 4.318, 19.753], [10.34, 8.42, 19.205], [7.577, 1.18, 19.981], [0.574, 1.497, 18.542], [6.344, 5.272, 16.667], [1.794, 2.942, 23.428], [7.052, 9.49, 23.804], [1.796, 10.37, 18.063], [7.169, 5.111, 20.12], [3.549, 7.05, 23.851], [3.449, 5.586, 14.722], [3.615, 10.418, 20.194], [6.804, 3.418, 16.704], [1.763, 9.199, 19.732], [2.587, 4.806, 16.432], [0.046, 1.796, 23.852], [3.547, 5.607, 22.326], [8.798, 6.721, 22.04], [5.13, 8.84, 19.71], [5.189, 5.13, 19.196], [8.796, 1.474, 22.039], [8.241, 3.132, 19.983], [0.016, 5.581, 20.235], [3.551, 9.493, 23.803], [0.05, 7.048, 23.855], [0.168, 0.269, 20.247], [8.801, 10.025, 19.562], [5.304, 9.441, 21.846], [5.297, 1.47, 22.042], [9.48, 0.259, 17.872], [8.8, 8.194, 23.429], [7.046, 5.606, 22.329], [10.221, 2.915, 19.781], [5.079, 7.88, 15.353], [3.546, 0.357, 22.325], [7.037, 4.239, 23.806], [1.803, 9.442, 21.842], [4.815, 9.513, 17.87], [5.293, 2.945, 23.431], [7.24, 8.815, 19.628], [1.076, 4.658, 17.837], [4.189, 7.653, 17.115], [8.788, 4.193, 21.848], [7.051, 7.047, 23.857], [1.794, 4.192, 21.845], [9.997, 3.889, 16.503], [0.039, 4.239, 23.802], [3.542, 4.242, 23.803], [9.376, 5.857, 16.737], [0.336, 9.418, 16.269], [8.607, 1.66, 13.358], [0.464, 2.08, 16.607], [2.255, 2.496, 19.144], [8.435, 3.591, 18.045], [8.118, 6.283, 14.446], [3.917, 5.644, 17.636], [3.728, 5.308, 11.426], [5.855, 3.338, 14.638], [8.769, 6.661, 18.93], [3.165, 2.982, 16.348], [5.765, 1.632, 16.458], [4.726, 9.579, 13.681], [8.425, 3.454, 11.606], [4.09, 1.398, 18.104], [2.293, 9.3, 14.237], [1.82, 2.348, 14.375], [5.824, 5.829, 14.553], [4.029, 1.126, 14.422], [9.574, 5.137, 12.818]]}, "structure_after_r2SCAN": {"cell_angstrom": [10.5, 10.5, 29.0], "elements": "O Si O O Si O O O Si O O O Si Si O O Si O O Si Si Si O O O O O O O Si Si O O Si O Si Si O Si O O O O O O O Si O O Si O Si O Si O Si O O O Si O O O Si O O Si Si O O O O O O Hf O O Hf O Hf O Hf O O Hf O O O O O O Hf O O Hf Hf O O Hf O Hf O O O O O O Hf Hf Hf O Hf O Hf Hf O Hf O O O O Hf O O O Hf Hf O O Hf O O O Hf O O Hf O O O Hf O O O Pm Pm O O O O O O O Pm O O Eu O Pm O Pm Eu O Pm", "tags": "11101001111001111000000001101101110011010000100011111010011010010000101122212222121121212211212111112211211111222112112211221221122212111222122111111111111111111111", "positions_angstrom": [[9.685, 6.678, 11.293], [9.261, 6.853, 15.45], [6.036, 6.215, 8.994], [5.727, 4.44, 7.231], [4.426, 6.835, 11.664], [9.86, 3.636, 5.832], [4.069, 10.345, 7.57], [9.881, 9.126, 10.246], [1.242, 9.892, 13.05], [5.662, 0.874, 9.227], [7.389, 9.217, 10.51], [3.89, 1.062, 5.228], [5.192, 7.603, 6.016], [6.363, 0.058, 10.52], [1.364, 4.784, 10.084], [3.256, 5.738, 8.795], [1.709, 6.069, 9.119], [2.062, 2.992, 5.58], [9.553, 6.292, 5.99], [6.739, 4.906, 8.389], [4.602, 10.347, 6.025], [10.162, 10.208, 6.457], [0.714, 2.523, 7.768], [4.682, 3.587, 5.143], [3.867, 2.398, 7.486], [0.144, 7.186, 14.603], [2.359, 7.547, 16.112], [0.279, 1.008, 5.66], [8.935, 2.292, 9.14], [8.551, 8.803, 9.356], [3.622, 2.554, 5.866], [1.44, 7.396, 10.017], [2.022, 0.538, 12.149], [5.551, 1.784, 14.573], [6.201, 0.14, 6.192], [4.479, 6.776, 8.859], [0.168, 7.862, 10.934], [0.635, 1.497, 10.191], [4.22, 1.172, 8.512], [3.166, 1.288, 9.748], [7.399, 4.626, 5.255], [4.439, 8.884, 5.318], [8.222, 4.952, 7.702], [5.248, 6.187, 5.221], [3.48, 7.742, 12.646], [1.017, 6.368, 7.697], [5.783, 4.693, 5.639], [9.318, 7.638, 8.325], [1.512, 5.53, 12.597], [2.287, 4.676, 11.452], [0.853, 8.55, 12.259], [2.087, 1.609, 10.888], [6.611, 0.784, 13.849], [8.778, 4.847, 6.156], [5.814, 6.679, 12.422], [7.301, 9.563, 6.695], [8.658, 9.953, 5.916], [0.061, 0.114, 13.903], [2.446, 3.031, 11.664], [10.303, 7.266, 7.081], [7.376, 1.325, 10.98], [10.142, 0.188, 8.011], [4.367, 7.405, 7.386], [7.87, 2.766, 10.293], [7.586, 9.566, 8.298], [0.325, 8.695, 6.427], [10.347, 1.604, 8.779], [0.586, 2.57, 6.152], [6.813, 3.743, 9.54], [6.732, 8.081, 6.293], [5.24, 10.175, 11.566], [4.378, 7.623, 10.22], [9.114, 9.445, 21.491], [5.614, 6.722, 21.69], [2.115, 8.196, 23.076], [5.734, 7.097, 18.497], [3.856, 1.8, 23.5], [0.361, 0.36, 21.97], [5.608, 4.193, 21.494], [0.361, 5.609, 21.977], [10.572, 2.847, 13.087], [5.617, 8.195, 23.081], [3.758, 5.144, 19.807], [9.018, 8.151, 16.384], [7.362, 0.358, 21.977], [3.423, 7.994, 18.98], [7.36, 1.798, 23.505], [5.86, 3.106, 18.333], [0.364, 9.491, 23.443], [2.112, 6.722, 21.688], [1.014, 4.433, 14.968], [2.159, 7.056, 14.03], [2.111, 1.472, 21.684], [8.59, 3.178, 15.12], [9.108, 2.945, 23.081], [1.899, 4.326, 19.43], [10.648, 8.448, 18.873], [7.831, 1.062, 19.739], [0.82, 1.509, 18.233], [6.503, 5.113, 16.749], [2.109, 2.944, 23.078], [7.368, 9.492, 23.454], [2.049, 10.395, 17.725], [7.496, 5.073, 19.719], [3.864, 7.052, 23.5], [3.492, 5.637, 14.501], [3.897, 10.451, 19.87], [6.962, 3.249, 16.504], [2.034, 9.255, 19.418], [2.718, 4.71, 16.139], [0.361, 1.797, 23.501], [3.862, 5.609, 21.975], [9.113, 6.722, 21.689], [5.471, 8.854, 19.374], [5.533, 5.089, 18.698], [9.111, 1.475, 21.688], [8.515, 3.057, 19.708], [0.348, 5.589, 19.907], [3.866, 9.494, 23.452], [0.366, 7.049, 23.504], [0.448, 0.274, 19.915], [9.083, 9.968, 19.246], [5.62, 9.442, 21.495], [5.612, 1.471, 21.691], [9.737, 0.247, 17.58], [9.115, 8.196, 23.078], [7.362, 5.607, 21.978], [10.462, 2.895, 19.485], [5.147, 7.859, 15.23], [3.862, 0.358, 21.974], [7.352, 4.24, 23.455], [2.118, 9.443, 21.491], [5.045, 9.551, 17.603], [5.608, 2.946, 23.08], [7.578, 8.689, 19.308], [1.254, 4.551, 17.55], [4.21, 7.668, 16.966], [9.103, 4.194, 21.497], [7.366, 7.048, 23.506], [2.109, 4.193, 21.494], [10.128, 3.804, 16.267], [0.354, 4.24, 23.451], [3.857, 4.243, 23.452], [9.496, 5.722, 16.633], [0.488, 9.294, 16.155], [8.726, 1.657, 13.21], [0.634, 2.041, 16.299], [2.502, 2.478, 18.849], [8.631, 3.278, 17.739], [8.232, 6.213, 14.377], [4.056, 5.638, 17.273], [3.764, 5.337, 11.398], [5.923, 3.39, 14.52], [9.107, 6.68, 18.722], [3.304, 2.905, 16.094], [5.862, 1.544, 16.187], [4.787, 9.568, 13.56], [8.44, 3.477, 11.621], [4.274, 1.348, 17.856], [2.25, 9.349, 14.217], [1.852, 2.208, 14.252], [5.912, 5.834, 14.46], [4.094, 1.201, 14.14], [9.71, 5.032, 12.811]]}, "notes_on_the_results": {"known_limit": "Where our DFT code holds a lanthanide's 4f shell in the core, it uses pslibrary's PAW files with an added f projector. That projector was set by agreement with VASP, so a repeat in VASP isn't wholly independent. "}, "run_times": ["melt and quench of 2 cells with the learned potential PET-MAD, 64 runs (164 atoms): 1,916 to 7,999 s each on 4 vCPUs (AMD EPYC, Intel Xeon).", "r²SCAN relaxation in VASP, 128 runs (164 atoms): 861 to 7,116 s each on 16 vCPUs (AMD EPYC, Intel Xeon).", "HSE06 single point in VASP, 4 runs (164 atoms): 1,146 to 2,007 s each on 16 vCPUs (AMD EPYC)."]}